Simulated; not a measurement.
{"formula": "Zn2TiON2", "space_group": "Cmc2_1", "property": "band gap", "method": {"name": "HSE06, without phonons or spin–orbit coupling, but for the values that name the coupling", "program": "dft", "known_error": "In our tests on 25 oxides of early transition metals to which it gave 2 to 4 eV, HSE06 missed the measured gap, mostly an edge of absorption, by 0.4 eV on average, and was usually too wide."}, "notes": ["Coordinates of k are in the reciprocal axes of the conventional cell."], "structure": {"cell": {"a": 9.656, "b": 5.635, "c": 5.343}, "sites": [["Zn", "8b", 0.1786, 0.1464, 0], ["Ti", "4a", 0, 0.3331, 0.4812], ["O", "4a", 0, 0.3497, 0.8424], ["N", "8b", 0.1566, 0.1797, 0.3675]], "relaxed_in": "r²SCAN", "starting_structure": "a calculated one, made by putting other elements into a structure from the Materials Project or the Crystallography Open Database and relaxing it with the learned potential PET-OMat"}, "values": {"band_gap_eV": 3.37, "gap_type": "direct", "valence_top_at": "zone-boundary point k = (1, 0, 0)", "conduction_bottom_at": "zone-boundary point k = (1, 0, 0)", "least_direct_gap_eV": 3.37, "band_gap_with_spin_orbit_eV": 3.36}, "ground_state": {"method": "r²SCAN", "program": "dft", "energy_above_hull_meV_per_atom": 18, "band_gap_eV": 2.33, "magnetic_order": "none"}, "notes_on_the_results": {"notes": ["The gap with spin–orbit coupling is HSE06's, less the 0.01 eV that the coupling takes from the gap in r²SCAN on this structure."]}, "run_times": {"this_property": ["HSE06 single point with band energies (12 atoms, 64 k-points, bands at 1 k-point): 25 s on 16 vCPUs (AMD EPYC).", "r²SCAN+SOC single point with band energies (12 atoms, 72 k-points, with a search for the band edges over many further k-points): 27 s on 16 vCPUs (AMD EPYC).", "Together these used 14 vCPU-minutes.", "Of these, the runs added for a study of the band edges with spin–orbit coupling (methods run: r²SCAN+SOC) used 7.2 vCPU-minutes.", "A calculation may also rest on runs that weren't added for it."]}}